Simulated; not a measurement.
{"formula": "ZnGeN2", "space_group": "Pna2_1", "property": "quasiparticle band gap", "method": {"name": "G₀W₀ from r²SCAN with the DFT code's correction for the incomplete basis and the self-energy's off-diagonal terms, without phonons or spin–orbit coupling, but for the values that name the coupling", "program": "The DFT code, with the basis correction and the off-diagonal terms from", "known_error": "In our tests on 8 compounds of Zn, G₀W₀ from r²SCAN with the basis correction and the self-energy's diagonal alone missed 4 measured band gaps by 0.3 eV on average (by 11% in the median) and by 0.6 at worst, and was too wide in 3 and too narrow in 1. It lay from 0.13 eV below to 1.20 eV above the 4 measured optical gaps, which excitons can lower, and differed from them by 18% in the median. Spin–orbit coupling was included in those tests. This record also has the off-diagonal terms, which usually narrow the gaps of Zn's oxides. With them and with spin–orbit coupling, in 3 compounds of Zn, G₀W₀ from r²SCAN missed 3 measured band gaps by 0.2 eV on average (by 9% in the median) and by 0.3 at worst, and was too wide in 2 and too narrow in 1."}, "notes": ["For the gap with spin–orbit coupling, each band edge is moved as the coupling moves it in r²SCAN.", "Excitons absorb light below this gap: by some tens of meV in a covalent semiconductor, by up to several tenths of an eV in an oxide, and by 1 to 4 eV where molecular ions or separate groups, such as NO₂⁻ or VO₄³⁻, hold them."], "structure": {"cell": {"a": 5.447, "b": 6.425, "c": 5.187}, "sites": [["Zn", "4a", 0.0837, 0.1245, 0], ["Ge", "4a", 0.0766, 0.6254, 0.0009], ["N", "4a", 0.0661, 0.61, 0.3596], ["N", "4a", 0.0979, 0.1403, 0.393]], "relaxed_in": "r²SCAN", "starting_structure": "a measured one from the Crystallography Open Database"}, "values": {"band_gap_eV": 3.6, "gap_type": "direct", "valence_top_at": "Γ", "conduction_bottom_at": "Γ", "least_direct_gap_eV": 3.6, "numerical_error_eV": 0.25, "quasiparticle_weight_at_valence_top": 0.78, "quasiparticle_weight_at_conduction_bottom": 0.82, "gap_between_the_same_states_in_r²SCAN_eV": 2.3, "gap_between_the_same_states_with_bare_exchange_eV": 10.6, "band_gap_with_spin_orbit_eV": 3.6, "least_direct_gap_with_spin_orbit_eV": 3.6}, "measured": ["The measured band gap is 3.4 eV, at 4 K, by photoluminescence, taken here to be of the form with space group Pna2_1 (quoted by Punya et al., Physical Review B, 2011).", "A measured gap includes the effects of vibrations and of spin–orbit coupling, which usually narrow it, and an optical one is lower again by the exciton's binding. Where the gap is indirect, a value that isn't said to be direct or indirect may be the lowest direct gap.", "Measured: band gap 3.3 eV (approximate value).", "Measured: band gap 3.2 eV.", "Measured: band gap 3.4 eV (direct).", "Measured: band gap 3.2 eV (powder, diffuse reflectance at room temperature).", "Measured: band gap 3.3 eV (orthorhombic, direct).", "Measured: band gap 3.4 eV (photoluminescence)."], "ground_state": {"method": "r²SCAN", "program": "dft", "energy_above_hull_meV_per_atom": 0, "band_gap_eV": 2.3, "magnetic_order": "none"}, "notes_on_the_results": {"notes": ["On 32 k-points, with the screening and the empty bands cut off at 100 eV, G₀W₀'s gap is an unconverged 3.36 eV between the two states that form the edges with the basis correction, but before the bands mix. Extrapolating the mesh, from 16 and 32 points, changes that by +0.02 eV. The DFT code's own correction for the incomplete basis, taken from two further runs on that finer mesh, one without it and one with it and with the program's own choice of bands and screening cutoff, changes it by +0.28 eV. The self-energy's off-diagonal terms, which let the bands mix, are from one more run on that mesh, and change the gap by −0.06 eV. The numerical error is about ±0.25 eV, mostly from the basis. The basis's share of that error isn't measured for this crystal, but is taken as 40% of the correction, and at least 0.25 eV. That of the mixing isn't estimated, and is left out.", "Where r²SCAN mixes Zn's filled 3d levels into the valence top, the off-diagonal terms can undo part of that and raise the top, though no second code has checked by how much.", "The weights Z, the gaps between the same states and any remark on the bands' order are for the states before they mix.", "The compact d levels of Zn converge very slowly with the basis in GW, so where they form a band edge, the gap rests on the DFT code's correction for that basis, and may be off by a few tenths of an eV. Its accuracy isn't established for Zn, where the error may be larger.", "Spin–orbit coupling changes r²SCAN's gap by under 0.02 eV.", "The quasiparticle equation is linearised, but for the off-diagonal terms' effect, which is the difference between its roots with and without them. The weights Z are from the runs without the basis correction.", "The DFT code gives the quasiparticle levels and their correction for the basis, and our own scripts extrapolate them in k-points and interpolate them onto a denser mesh of k-points."]}, "run_times": {"this_property": ["G₀W₀@r²SCAN quasiparticle energies with their ground state (16 atoms, 16 k-points, 484 bands, 100 eV screening cutoff): 2.9 min on 4 vCPUs (AMD EPYC).", "G₀W₀@r²SCAN quasiparticle energies with their ground state (16 atoms, 32 k-points, 484 bands, 100 eV screening cutoff): 2.7 min on 16 vCPUs (AMD EPYC).", "r²SCAN single point with band energies, 2 runs (16 atoms, 54 k-points): 7 s (bands at 7 k-points) and 8 s (bands at 1 k-point) on 4 vCPUs.", "G₀W₀@r²SCAN quasiparticle energies without the basis correction, with their ground state (16 atoms, 32 k-points, 484 bands, 100 eV screening cutoff): 94 s on 4 vCPUs (Intel Xeon).", "G₀W₀@r²SCAN quasiparticle energies with the basis correction, with their ground state (16 atoms, 32 k-points, 332 bands, 101 eV screening cutoff): 93 s on 4 vCPUs (Intel Xeon).", "G₀W₀@r²SCAN quasiparticle energies with the basis correction and off-diagonal terms, with their ground state (16 atoms, 32 k-points, 332 bands, 101 eV screening cutoff): 6.3 min on 4 vCPUs (Intel Xeon).", "r²SCAN+SOC single point with band energies (16 atoms, 54 k-points, with a search for the band edges): 9 s on one H100 GPU.", "Together these used 93 vCPU-minutes and 9 s of an H100."]}}